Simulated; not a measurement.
{"formula": "YTi2Pd9", "space_group": "P4/mmm", "property": "orbital make-up of the electronic states", "method": {"name": "r²SCAN, with Löwdin's projections of the states", "program": "our DFT code", "known_error": "In our tests on 61 crystals, our DFT code and VASP agreed within 0.05 eV on a centre and 1 point on a share nine times in ten, but another choice of orbitals often changes a share by 10 to 60% of itself, and typically moves a centre by 0.1 eV, or by 0.3 for an early metal's d and 0.7 for a metal's p."}, "notes": ["Our DFT code projects the states on free atoms' orbitals, made orthogonal by Löwdin's method, and our own script averages over energy, so counts and shares are approximate.", "A shell's centre is the mean energy of the middle 80% of its filled states, over all its element's atoms, and its marks are the means around their 10% and 90% points. Its count includes its share of the bonds, so a formally empty shell has one too.", "Energies are from the Fermi level, and states are counted down to −12 eV, or −17 for Y 4d and Ti 3d. A shell may have gaps between its marks, so its centre is a mean and needn't be a level. Weight in a distant band can pull a mark far out, and the centre too.", "Densities of states are of both spins, and are converged to about 5%, except beside narrow peaks and in dips. Those at the Fermi level are averaged over about 0.1 eV, so beside a steep edge they take in its tail.", "The d shell of Y is wide enough to take in part of the neighbours' states, so its weight in the filled states and at the Fermi level can be too high."], "caution": "Some of these results are doubtful; see the notes after them.", "values": {"filled_shells": {"Y 4d": {"electrons_per_atom": 2.0, "centre_eV": -2.97, "lower_mark_eV": -4.9, "upper_mark_eV": -0.6}, "Ti 3d": {"electrons_per_atom": 2.6, "centre_eV": -2.6, "lower_mark_eV": -4.9, "upper_mark_eV": -0.5}, "Pd 4d": {"electrons_per_atom": 9.3, "centre_eV": -3.11, "lower_mark_eV": -4.8, "upper_mark_eV": -1.2}}, "states_at_the_fermi_level_per_eV_per_atom": 0.14, "mean_states_per_eV_per_atom_in_ranges_from_the_fermi_level": {"−1.5 to 0 eV": 0.82, "−0.3 to 0 eV": 0.29, "0 to 0.3 eV": 0.12, "0 to 1.5 eV": 0.83}, "shares_at_the_fermi_level_percent": {"Ti 3d": 37, "Pd 4d": 16, "Y 4d": 7, "the rest": 40}, "states_at_the_fermi_level_per_eV_per_atom_of_its_element": {"Y 4d": 0.12, "Ti 3d": 0.32, "Pd 4d": 0.031}}, "structure": {"cell": {"a": 3.966, "c": 11.852}, "sites": [["Y", "1a", 0, 0, 0], ["Ti", "2g", 0, 0, 0.3362], ["Pd", "1c", 0.5, 0.5, 0], ["Pd", "2e", 0, 0.5, 0.5], ["Pd", "2h", 0.5, 0.5, 0.3401], ["Pd", "4i", 0, 0.5, 0.1814]], "relaxed_in": "r²SCAN", "starting_structure": "a calculated one from the Alexandria database"}, "ground_state": {"method": "r²SCAN", "program": "our DFT code", "energy_above_hull_meV_per_atom": 0, "magnetic_order": "none"}, "notes_on_the_results": {"notes": ["Within 1.5 eV of the Fermi level the density of states, per eV and atom and averaged over about 0.1 eV, is highest (2.08) at +0.95 eV. It stays above half of that from +0.78 to +1.33 eV. Within 1.5 eV of the Fermi level it is lowest (0.086) at +0.45 eV.", "The rest of the states lies in shells that aren't named, such as most elements' outer s, or in no orbital, as between the atoms. At the Fermi level it is so large that the named shells are a poor description. Most metals' empty p shells aren't projected on, so their neighbours' counts and shares take in part of that weight."]}, "run_times": {"this_property": ["Our DFT code, r²SCAN single point with density of states (12 atoms, 243 k-points, 1,734-point k-mesh for the density of states): 24 s on 16 vCPUs (AMD EPYC)."]}}